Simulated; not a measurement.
{"formula": "Rb2NaMoF6", "space_group": "Fm-3m", "property": "lattice thermal conductivity", "of": {"temperature_K": 300}, "method": {"name": "the phonons' Boltzmann equation with three-phonon, four-phonon and isotope scattering but none by spins, and wave-like tunnelling between branches, on forces from r²SCAN+U", "program": "The DFT code, phono3py 4.13 and FourPhonon 1.3, with our own scripts for the force constants", "known_error": "In our tests near 300 K, some in PBEsol, crystals that were too anharmonic for this method or had imaginary modes came out at 0.3 to 4 times the measured value."}, "notes": ["The forces are those of the ferromagnetic state that was calculated, at 0 K. Heat that the spins carry is left out, and so is their scattering of phonons. That scattering would lower the lattice's part, above all where the spins are disordered. In our test at 300 K, MnF₂, MnO and MnTe, and NiO and Fe₂O₃ with a U, came out at 0.7 to 1.4 times their measured conductivities, but Cr₂O₃ at 3.4 times.", "Wavevectors q are in the reciprocal axes of the conventional cell.", "The remaining notes are on the crystal's structure and ground state.", "The gap in r²SCAN+U may be too narrow, but a U on Mo or W can also open a gap in a crystal that is really a metal.", "r²SCAN+U can choose the wrong magnetic order, or give one to a crystal that really has none."], "caution": "Some of these results are doubtful; see the notes after them.", "structure": {"cell": {"a": 8.618}, "sites": [["Rb", "8c", 0.25, 0.25, 0.25], ["Na", "4a", 0, 0, 0], ["Mo", "4b", 0.5, 0.5, 0.5], ["F", "24e", 0.2607, 0, 0]], "relaxed_in": "r²SCAN+U (U = 2.7 eV on Mo)", "starting_structure": "a measured one from the Crystallography Open Database"}, "values": {"conductivity_W_per_m_K": null}, "ground_state": {"method": "r²SCAN+U", "program": "dft", "energy_above_hull_meV_per_atom": 0, "magnetic_order": "ferromagnetic", "kind_of_order_is_decided_in_this_method": false}, "notes_on_the_results": {"notes": ["The conductivity isn't settled, since at 300 K the calculated widths of its phonons are on average 9.1% of their frequencies, and we trust this perturbation theory only up to 8%. Without four-phonon scattering, whose calculated rates are unsure once they are so high, the mean width would be 4.5%. The fitted force constants give no imaginary phonon.", "The solution itself came to 1.24 W/(m K), as a mean over directions. That and the figures below may be far off, and count as no values. In our tests, crystals that were too anharmonic mostly came out at 0.4 to 0.9 times their measured conductivities, but CuI at 4 times. The force constants were fitted to the forces in 52 randomly displaced supercells, with Born charges found by perturbation theory with PBEsol+U, on the crystal as relaxed in that, with a U of 4.38 eV on Mo.", "The heat capacity is 2.31 MJ/(m³ K). In displacements as large as classical thermal motion's, the cubic forces are 23% of the harmonic ones. The strongest bonds set that figure, which says little of a loosely held atom. Over all the modes, most of which carry little heat, the phonons' widths are on average 9.1% of their frequencies, and would be 4.5% without four-phonon scattering. Four-phonon collisions make 30% of the scattering of those that carry the heat.", "Half of the heat is carried by phonons below 48 cm⁻¹, and nine tenths below 219, in a spectrum that reaches 536 and whose widest gap runs from 280 to 447. Half is carried by free paths of over 8.3 nm, in modes that hold 1.2% of the heat capacity. Half is carried by phonons that are faster than 2.0 km/s, and half by those that live longer than 4.5 ps. These medians follow whichever modes still carry the heat, so more scattering can raise them.", "By frequency, in steps of 25 cm⁻¹ from zero, the shares of the heat are 10, 46, 18, 5, 3, 0, 1, 2, 7 and 4%, with 4% above 250. By branch, counted from the lowest at each wavevector, the first 6 carry 26, 24, 22, 2, 1 and 1%, and the other 24 together 24%.", "These are the 8 modes with the largest shares of the heat on this mesh of 729 wavevectors, each with its number of equivalent wavevectors, its frequency, speed and lifetime, and their joint share: branch 3 at q = (1/9, 1/9, 1/9), ×8, 31 cm⁻¹, 4.0 km/s, 11 ps, 9.3%; branch 3 at q = (2/9, 0, 0), ×6, 38 cm⁻¹, 4.1 km/s, 9.1 ps, 5.7%; branch 3 at q = (2/9, 2/9, 0), ×12, 49 cm⁻¹, 3.6 km/s, 4.9 ps, 3.8%; branch 1 at q = (1/9, 1/9, 1/9), ×8, 20 cm⁻¹, 2.5 km/s, 10 ps, 3.6%; branch 2 at q = (1/9, 1/9, 1/9), ×8, 20 cm⁻¹, 2.5 km/s, 10 ps, 3.6%; branch 2 at q = (1/3, 1/9, 1/9), ×24, 34 cm⁻¹, 2.3 km/s, 5.9 ps, 3.5%; branch 1 at q = (1/3, 1/9, 1/9), ×24, 33 cm⁻¹, 2.2 km/s, 5.9 ps, 3.1%; branch 2 at q = (2/9, 2/9, 0), ×12, 33 cm⁻¹, 2.4 km/s, 7.3 ps, 2.6%. The modes nearest Γ also stand for the longer waves that the mesh misses, so their shares, and those of the lowest frequencies, depend on the mesh. The four-phonon rates are sampled at random, so the lifetime and share of a mode that is scattered mostly that way can be far off.", "It would be 58% higher without four-phonon scattering, the same with one isotope of each element, and 1% higher by relaxation times. Tunnelling between modes gives 22% of it, or 0.28 W/(m K), which is left out of the shares of the heat above. Our own correction for the longest sound waves, which phono3py's mesh samples poorly, gives 10% of the conductivity. In grains of 100 nm, whose walls scatter every phonon, it is 1.12 W/(m K), or 90% as much. That includes 0.28 W/(m K) of tunnelling, which was calculated again with the walls' scattering added to the modes' widths. Of the heat in those grains, tunnelling aside, half is carried below 49 cm⁻¹ and nine tenths below 221, and the lowest three branches carry 68%. Tunnelling isn't calculated again for the mean values without four-phonon scattering and with one isotope of each element, but is held at 0.28 W/(m K).", "By the fitted force constants, the lowest optical mode at Γ is 53 cm⁻¹, with 100% of its kinetic energy on F; and the lowest mode of the waves that double the cell, at X, is 58 cm⁻¹, moving the atoms mostly across the wavevector, with 100% of its kinetic energy on F. A mode can be low because its atoms are heavy, so these shares needn't show which atom is held most loosely.", "At 300 K its phonons are strongly damped. Heat then also shifts their frequencies, which is left out, and can change the value by a third or more.", "A separate calculation of its harmonic spectrum, by frozen waves, found no imaginary mode at its own wavevectors.", "The remaining notes are on the crystal's structure and ground state.", "The magnetic order is undecided, since the lowest states are too close to rank with confidence.", "The gap depends on the order: in r²SCAN+U and on the same k-points, another state, with opposed spins and no net moment, has a gap that is 0.12 eV wider."]}, "run_times": {"this_property": ["Drawing of randomly displaced supercells: 1 s on 4 vCPUs (Intel Xeon).", "r²SCAN+U single point, 40 runs (spin-polarised): from 8 s (50 atoms, 4 k-points) to 22 s (50 atoms, 9 k-points) on 16 vCPUs (AMD EPYC), summing to 8.5 min.", "r²SCAN+U single point, 16 runs (spin-polarised): from 17 s (30 atoms, 2×2×2 k-mesh) to 25 s (40 atoms, 4 k-points) on 4 vCPUs (AMD EPYC), summing to 5.7 min.", "PBEsol+U single point, 2 runs (10 atoms, spin-polarised): 6 s (4×4×4 k-mesh) and 8 s (6×6×6 k-mesh) on 4 vCPUs (AMD EPYC).", "PBEsol+U relaxation (10 atoms, 4×4×4 k-mesh, spin-polarised, 5 steps): 8 s on 4 vCPUs (AMD EPYC).", "PBEsol+U single point with band energies, 3 runs (10 atoms, 6×6×6 k-mesh, spin-polarised): from 9 s (bands at 12 k-points) to 11 s (bands at 15 k-points) on 4 vCPUs (AMD EPYC), summing to 31 s.", "PBEsol+U DFPT permittivity and Born charges with their ground state (10 atoms, 4×4×4 k-mesh, further k-points of its own for the field's response, spin-polarised): 24 s on 4 vCPUs (AMD EPYC).", "phono3py and FourPhonon, phonon Boltzmann transport with three-phonon scattering and randomly sampled four-phonon processes, after a fit of force constants to given forces (10 atoms, 729 three-phonon q-points): 52 s on 16 vCPUs (Intel Xeon).", "Together these used 3.0 vCPU-hours."]}}